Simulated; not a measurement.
{"formula": "PdAuSn4", "space_group": "P2_1/c", "property": "orbital make-up of the electronic states", "method": {"name": "r²SCAN, with Löwdin's projections of the states", "program": "our DFT code", "known_error": "In our tests on 61 crystals, our DFT code and VASP agreed within 0.05 eV on a centre and 1 point on a share nine times in ten, but another choice of orbitals often changes a share by 10 to 60% of itself, and typically moves a centre by 0.1 eV, or by 0.3 for an early metal's d and 0.7 for a metal's p."}, "notes": ["Our DFT code projects the states on free atoms' orbitals, made orthogonal by Löwdin's method, and our own script averages over energy, so counts and shares are approximate.", "A shell's centre is the mean energy of the middle 80% of its filled states, over all its element's atoms, and its marks are the means around their 10% and 90% points. Its count includes its share of the bonds, so a formally empty shell has one too.", "Energies are from the Fermi level, and states are counted down to −12 eV, or −17 for Sn 5s and Sn 5p. A shell may have gaps between its marks, so its centre is a mean and needn't be a level. Weight in a distant band can pull a mark far out, and the centre too.", "Densities of states are of both spins, and are converged to about 5%, except beside narrow peaks and in dips. Those at the Fermi level are averaged over about 0.1 eV, so beside a steep edge they take in its tail.", "The rest of the states lies in shells that aren't named, such as most elements' outer s, or in no orbital, as between the atoms. Most metals' empty p shells aren't projected on, so their neighbours' counts and shares take in part of that weight.", "These states are calculated without spin–orbit coupling, which would split Au 5d and Sn 5p.", "The remaining notes are on the crystal's structure and ground state.", "r²SCAN puts grey tin, the reference for Sn, about 0.1 eV per atom too far below white tin, the metal (against the real difference in Mehl et al., arXiv:2010.07168). So a metal's formation energy can be about 0.1 eV too high for each Sn atom, as our fit to measured intermetallics also finds, with a wide scatter. That changes its energy above the hull only where elemental Sn is a competing phase."], "caution": "The crystal's structure or ground state is in some doubt; see the notes after the results.", "structure": {"cell": {"a": 5.776, "b": 7.008, "c": 7.027, "beta": 87.92}, "sites": [["Pd", "2a", 0, 0, 0], ["Au", "2d", 0.5, 0, 0.5], ["Sn", "4e", 0.0636, 0.1463, 0.357], ["Sn", "4e", 0.416, 0.6398, 0.3677]], "relaxed_in": "r²SCAN", "starting_structure": "a calculated one from the Alexandria database"}, "values": {"filled_shells": {"Pd 4d": {"electrons_per_atom": 9.3, "centre_eV": -3.49, "lower_mark_eV": -4.9, "upper_mark_eV": -2.3}, "Au 5d": {"electrons_per_atom": 9.6, "centre_eV": -5.15, "lower_mark_eV": -6.4, "upper_mark_eV": -3.9}, "Sn 5s": {"electrons_per_atom": 1.6, "centre_eV": -7.02, "lower_mark_eV": -9.7, "upper_mark_eV": -2.2}, "Sn 5p": {"electrons_per_atom": 2.5, "centre_eV": -3.13, "lower_mark_eV": -7.6, "upper_mark_eV": -0.5}}, "states_at_the_fermi_level_per_eV_per_atom": 0.4, "mean_states_per_eV_per_atom_in_ranges_from_the_fermi_level": {"−1.5 to 0 eV": 0.47, "−0.3 to 0 eV": 0.37, "0 to 0.3 eV": 0.43, "0 to 1.5 eV": 0.37}, "shares_at_the_fermi_level_percent": {"Sn 5p": 73, "Sn 5s": 9, "Pd 4d": 7, "Au 5d": 4, "the rest": 7}, "states_at_the_fermi_level_per_eV_per_atom_of_its_element": {"Pd 4d": 0.17, "Au 5d": 0.085, "Sn 5s": 0.054, "Sn 5p": 0.44}}, "ground_state": {"method": "r²SCAN", "program": "our DFT code", "energy_above_hull_meV_per_atom": 66, "magnetic_order": "none"}, "notes_on_the_results": {"notes": ["Within 1.5 eV of the Fermi level the density of states, per eV and atom and averaged over about 0.1 eV, is highest (0.55) at −0.65 eV. Within 1.5 eV of the Fermi level it is lowest (0.33) at +0.95 eV.", "The remaining notes are on the crystal's structure and ground state.", "The crystal's relaxation moved far from the starting structure.", "Another structure of this formula, one from Alexandria in space group P4/mmm, lies 32 meV per atom below the crystal."]}, "run_times": {"this_property": ["Our DFT code, r²SCAN single point with density of states (12 atoms, 150 k-points, 1,200-point k-mesh for the density of states): 1.8 min on 16 vCPUs (Intel Xeon)."]}}